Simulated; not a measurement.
{"series": "AlO* → Al* + O*, on the clean faces of conductors", "what_changes": "the face", "about": "These values are gathered from the members' own records, and the series may have further members that aren't given here. A pair of members is compared in the methods that have both. The methods disagree on it if two put it in opposite orders, each by more than any stated margin, and it's otherwise too close to tell if one is within that margin. Signs are counted likewise. A percentage is null where the mean size is within the margin. Agreement between methods doesn't show that they're right.", "quantities": [{"quantity": "the reaction's energy, in eV", "methods_and_checks": ["Plane-wave PAW DFT. rev-vdW-DF2 made the structures and vibrations, from starts that learned potentials proposed, and r²SCAN+rVV10, optB88-vdW and RPBE are single points on those structures. optB88-vdW is close kin to rev-vdW-DF2, so their agreement shows little, and RPBE has no dispersion, so it binds large fragments too weakly. A star marks what is adsorbed. Each fragment is alone in its cell on a clean face, where a film that grows is crowded and rough. Energies are electronic, with no zero-point energy unless they say so. Against 9 binding energies of H, O and small molecules on Ru, Rh and Ir, derived from measurements, the mean absolute error was 0.33 eV (29% of the mean size) in rev-vdW-DF2, 0.49 (43%) in r²SCAN+rVV10, 0.33 (29%) in optB88-vdW and 0.29 (25%) in RPBE. In rev-vdW-DF2, all of them were too strong. RPBE's error is mostly that of NH₃ and two alkanes, which it binds too weakly or not at all. In rev-vdW-DF2, 7 differences between them of over 0.2 eV (0.61 on average) were 25% off, and 100% had the right sign. So rev-vdW-DF2 missed our pass mark (0.2 eV and 25%, with differences under 50% off and 85% right in sign). Trends between faces are barely tested. No measured case had a halogen, a precursor or a large ligand, or was on Mo or a compound. In all 26 whole reactions that were checked against tabulated enthalpies (of metal halides, carbonyls and RuO₄), all four methods put the way from the gaseous precursor to the film too far uphill, by a mean 1.6 to 1.9 eV a molecule (47% to 57% of the mean size). Their spread doesn't show this error, and how it's shared among the steps is unknown."], "members": [{"member": "Mo(110)", "rev-vdW-DF2": -0.28, "r²SCAN+rVV10": -0.33, "optB88-vdW": -0.26, "RPBE": -0.35}, {"member": "Mo(111)", "rev-vdW-DF2": 0.02, "r²SCAN+rVV10": 0.01, "optB88-vdW": 0.08, "RPBE": 0.14}, {"member": "Mo(321)", "rev-vdW-DF2": 0.14, "r²SCAN+rVV10": 0.14, "optB88-vdW": 0.18, "RPBE": 0.18}, {"member": "Ru(0001)", "rev-vdW-DF2": -0.17, "r²SCAN+rVV10": -0.26, "optB88-vdW": -0.13, "RPBE": -0.13}, {"member": "RuAl(100)", "rev-vdW-DF2": 0.86, "r²SCAN+rVV10": 0.97, "optB88-vdW": 0.85, "RPBE": 0.7}, {"member": "RuAl(110)", "rev-vdW-DF2": -0.08, "r²SCAN+rVV10": -0.25, "optB88-vdW": -0.03, "RPBE": -0.06}, {"member": "W(110)", "rev-vdW-DF2": -0.41, "r²SCAN+rVV10": -0.52, "optB88-vdW": -0.39, "RPBE": -0.47}], "agreement": {"margin": 0.05, "all methods but RPBE": {"on_each_member's_sign": {"agree": 5, "disagree": 0, "too_close_to_tell": 2}, "on_each_pair's_order": {"agree": 20, "disagree": 0, "too_close_to_tell": 1}}, "all methods": {"on_each_member's_sign": {"agree": 5, "disagree": 0, "too_close_to_tell": 2}, "on_each_pair's_order": {"agree": 19, "disagree": 0, "too_close_to_tell": 2}}, "r²SCAN+rVV10 against rev-vdW-DF2": {"on_each_member's_sign": {"agree": 6, "disagree": 0, "too_close_to_tell": 1}, "on_each_pair's_order": {"agree": 20, "disagree": 0, "too_close_to_tell": 1}, "mean_difference": -0.0457, "mean_absolute_difference_as_percent_of_the_mean_size": 27.6, "mean_absolute_difference_in_changes_between_members_as_percent_of_their_mean_size": 23.6}, "optB88-vdW against rev-vdW-DF2": {"on_each_member's_sign": {"agree": 5, "disagree": 0, "too_close_to_tell": 2}, "on_each_pair's_order": {"agree": 21, "disagree": 0}, "mean_difference": 0.0314, "mean_absolute_difference_as_percent_of_the_mean_size": 12.2, "mean_absolute_difference_in_changes_between_members_as_percent_of_their_mean_size": 6.0}, "RPBE against rev-vdW-DF2": {"on_each_member's_sign": {"agree": 6, "disagree": 0, "too_close_to_tell": 1}, "on_each_pair's_order": {"agree": 20, "disagree": 0, "too_close_to_tell": 1}, "mean_difference": -0.01, "mean_absolute_difference_as_percent_of_the_mean_size": 26.0, "mean_absolute_difference_in_changes_between_members_as_percent_of_their_mean_size": 24.0}}}, {"quantity": "the barrier, as the rise from the reactants to the highest of them, the top and the products, in eV", "methods_and_checks": ["Plane-wave PAW DFT. rev-vdW-DF2 made the structures and vibrations, from starts that learned potentials proposed, and r²SCAN+rVV10, optB88-vdW and RPBE are single points on those structures. optB88-vdW is close kin to rev-vdW-DF2, so their agreement shows little, and RPBE has no dispersion, so it binds large fragments too weakly. A star marks what is adsorbed. Each fragment is alone in its cell on a clean face, where a film that grows is crowded and rough. Energies are electronic, with no zero-point energy unless they say so. Against 15 barriers of small molecules on Ru, Rh, Ir and NiAl, derived from measurements (three are those of functionals that match molecular beams, one of them RPBE), the mean absolute error was 0.41 eV (46% of the mean size) in rev-vdW-DF2, 0.50 (55%) in r²SCAN+rVV10, 0.35 (39%) in optB88-vdW and 0.16 (18%) in RPBE. On average rev-vdW-DF2 put the 7 from the gas 0.56 eV (77%) too low, the 5 splittings on the surface 0.29 eV (31%) too low and the 3 recombinations 0.28 eV (22%) too high. In rev-vdW-DF2, 29 differences between them of over 0.2 eV (0.87 on average) were 58% off, and 86% had the right sign. So rev-vdW-DF2 missed our pass mark (0.2 eV and 25%, with differences under 50% off and 85% right in sign). RPBE met it. Trends between faces are barely tested. No measured case had a halogen, a precursor or a large ligand, or was on Mo or a silicide. In all 26 whole reactions that were checked against tabulated enthalpies (of metal halides, carbonyls and RuO₄), all four methods put the way from the gaseous precursor to the film too far uphill, by a mean 1.6 to 1.9 eV a molecule (47% to 57% of the mean size). Their spread doesn't show this error, and how it's shared among the steps is unknown."], "members": [{"member": "Mo(110)", "note": "On a rigid slab the saddle has no imaginary mode, so its lowest one is left out of the rates.", "rev-vdW-DF2": 0.18, "r²SCAN+rVV10": 0.23, "optB88-vdW": 0.2, "RPBE": 0.15}, {"member": "Mo(111)", "rev-vdW-DF2": 0.73, "r²SCAN+rVV10": 0.89, "optB88-vdW": 0.74, "RPBE": 0.49}, {"member": "Mo(321)", "rev-vdW-DF2": 0.75, "r²SCAN+rVV10": 0.85, "optB88-vdW": 0.8, "RPBE": 0.87}, {"member": "Ru(0001)", "rev-vdW-DF2": 0.37, "r²SCAN+rVV10": 0.42, "optB88-vdW": 0.39, "RPBE": 0.39}, {"member": "RuAl(100)", "rev-vdW-DF2": 1.21, "r²SCAN+rVV10": 1.42, "optB88-vdW": 1.17, "RPBE": 1.16}, {"member": "RuAl(110)", "rev-vdW-DF2": 0.24, "r²SCAN+rVV10": 0.21, "optB88-vdW": 0.24, "RPBE": 0.23}, {"member": "W(110)", "rev-vdW-DF2": 0.07, "r²SCAN+rVV10": 0.1, "optB88-vdW": 0.09, "RPBE": 0.06}], "agreement": {"margin": 0.05, "all methods but RPBE": {"on_each_member's_sign": {"agree": 7, "disagree": 0}, "on_each_pair's_order": {"agree": 19, "disagree": 0, "too_close_to_tell": 2}}, "all methods": {"on_each_member's_sign": {"agree": 7, "disagree": 0}, "on_each_pair's_order": {"agree": 19, "disagree": 0, "too_close_to_tell": 2}}, "r²SCAN+rVV10 against rev-vdW-DF2": {"on_each_member's_sign": {"agree": 7, "disagree": 0}, "on_each_pair's_order": {"agree": 19, "disagree": 0, "too_close_to_tell": 2}, "mean_difference": 0.0814, "mean_absolute_difference_as_percent_of_the_mean_size": 17.7, "mean_absolute_difference_in_changes_between_members_as_percent_of_their_mean_size": 20.4}, "optB88-vdW against rev-vdW-DF2": {"on_each_member's_sign": {"agree": 7, "disagree": 0}, "on_each_pair's_order": {"agree": 19, "disagree": 0, "too_close_to_tell": 2}, "mean_difference": 0.0114, "mean_absolute_difference_as_percent_of_the_mean_size": 4.5, "mean_absolute_difference_in_changes_between_members_as_percent_of_their_mean_size": 6.3}, "RPBE against rev-vdW-DF2": {"on_each_member's_sign": {"agree": 7, "disagree": 0}, "on_each_pair's_order": {"agree": 20, "disagree": 0, "too_close_to_tell": 1}, "mean_difference": -0.0286, "mean_absolute_difference_as_percent_of_the_mean_size": 13.5, "mean_absolute_difference_in_changes_between_members_as_percent_of_their_mean_size": 24.6}}}]}